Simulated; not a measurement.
{"title": "InCH₃(g) → InCH₃*, on H-covered InN(0001)-2×2 with N adatoms", "sort": "adsorption of a growth species", "process": "epitaxy on InN from the vapour, or its doping, pretreatment or contamination", "equation": "InCH₃(g) → InCH₃*", "surface": "H-covered InN(0001)-2×2 with N adatoms: the face that ends in In, with one adatom over a hollow and one rest atom in each 2×2 unit. Each dangling bond bears H. In the equation, * marks a group on the surface.", "molecules": ["monomethylindium"], "series": [{"series": "adsorption of a growth species, as the crystal changes (reaction: InCH₃(g) → InCH₃*; face: (0001)-2×2 with N adatoms; cover: H)", "what_changes": "the crystal", "here": "InN"}, {"series": "adsorption of a growth species, as the reaction changes (crystal: InN; face: (0001)-2×2 with N adatoms; cover: H)", "what_changes": "the reaction", "here": "InCH₃(g) → InCH₃*"}, {"series": "adsorption of a growth species, as the face changes (reaction: InCH₃(g) → InCH₃*; crystal: InN; cover: H)", "what_changes": "the face", "here": "(0001)-2×2 with N adatoms"}], "method": {"slab": "The slab has 8 atomic layers, and was built at the bulk's r²SCAN+rVV10 lattice constants. Its lowest two layers are held, as is the underside's ending of H on three dangling bonds in four and BF₃ on the fourth. The top's reconstruction and cover were chosen, and weren't tested against others. For this record DFT relaxed all but the 45 held atoms of the slab's 126 (In₄₈B₃N₅₁H₁₅F₉), in a periodic cell of 12.25 by 12.25 Å at 120° (1.30 nm²) that is 30 Å high.", "dft": "Plane-wave PAW DFT in our DFT code, with a cutoff of 570 eV (around which the plane waves fade out), a 2×2 mesh of k-points shifted from Γ by 0.5 and 0.5 of a step, Gaussian smearing of 0.02 eV and a dipole correction. Each gas is one molecule in a box, at the same cutoff. Structures were converged on r²SCAN+rVV10's own forces, to 0.03 eV/Å unless a doubt says otherwise, by our optimiser, in which a learned potential only chooses the next point. Each energy is then a single point with a search for lower electronic states, magnetic ones included. The values in HSE06-D3(BJ), rev-vdW-DF2 and RPBE are such single points on r²SCAN+rVV10's structures, and not those methods' own minima or saddles. RPBE has no dispersion term, so can put a state that dispersion binds, as it does a large adsorbed molecule, far too high.", "search": "Where a state's sites or forms were searched, that was done with the potential PET-MAD (PET-MAD-S 1.6, learned from r²SCAN without spin), with D3(BJ) added. DFT relaxed the lowest few, and its lowest is given, passing over any that were seen to have split or swapped atoms. A lower form may exist."}, "known_errors": ["This sort of step hasn't been checked against measurements. Where 17 of our saddles' energies from the gas were set against experiments, mostly for small molecules on silicon and metals, r²SCAN+rVV10 was off by 0.38 eV on average (70% of their mean size), and too low in 16. On the same structures the error was 0.30 eV (55%) in rev-vdW-DF2, 0.28 eV (51%) in RPBE.", "On our structures, mostly of non-metals, VASP's single points repeated 133 of r²SCAN+rVV10's barriers to 0.008 eV on average (1% of their mean size), and 159 reaction energies to 0.012 eV (1%). A finer k-mesh moved such values by under 0.01 eV on average (under 1%), and by 0.17 eV at most.", "Energies are electronic ones, extrapolated to no smearing, with no zero-point, thermal or entropy terms and no spin–orbit coupling. They hold for this slab and coverage, and the slab's size wasn't varied for this case."], "doubts": ["Some of these results are doubtful; see the notes after them."], "values": [{"quantity": "adsorption energy", "definition": "The energy with the molecule in the lowest place that was found, less that of the surface and the molecule apart, so it's negative where it binds. No path from the gas was calculated. Forms in which it takes a covering atom from the surface, which can lie lower, were passed over.", "eV": {"r²SCAN+rVV10": -2.14, "HSE06-D3(BJ)": -2.25, "rev-vdW-DF2": -1.77, "RPBE": -1.26}, "agreement": "The slab's 3 methods with dispersion agree on the sign, and span 0.48 eV, or 22% of r²SCAN+rVV10's value. RPBE, without dispersion, has the same sign as r²SCAN+rVV10."}], "states": {"about": "All of these are r²SCAN+rVV10's, unless a key names another method. An atom's number is its place in the cell, and a bonded neighbour is any atom within about 1.3 times the sum of the covalent radii, which at a saddle can be a mere contact. A slab's gap and edges are those of the whole thin slab at its k-points, surface states and underside included, so they aren't the material's own. Those points omit Γ, so they can overstate even the slab's gap, and serve only to compare states. Where a molecule has no bound empty level, its LUMO is a state of its box. The dipole is the whole cell's, and is positive where its positive end is on top.", "each": [{"state": "the surface", "formula": "In₄₈B₃N₅₁H₁₅F₉", "forms_relaxed_by_dft": 1, "gap_eV": {"r²SCAN+rVV10": 1.17, "HSE06-D3(BJ)": 1.77}, "band_edges_from_the_vacuum_eV": {"r²SCAN+rVV10": {"highest_filled": -5.23, "lowest_empty": -4.07}, "HSE06-D3(BJ)": {"highest_filled": -5.6, "lowest_empty": -3.83}}, "dipole_e_Å": 1.78}, {"state": "InCH₃ in the gas", "formula": "InCH₃", "bonded_neighbours_Å": {"In1": "C2 2.23", "C2": "H4 1.09, H5 1.09, H3 1.09, In1 2.23"}, "bader_charges_e": {"In1": 0.51, "C2": -0.44}, "homo_lumo_gap_eV": {"r²SCAN+rVV10": 2.76, "HSE06-D3(BJ)": 3.22}}, {"state": "InCH₃ on the surface", "formula": "In₄₉B₃CH₁₈N₅₁F₉", "forms_relaxed_by_dft": 4, "bonded_neighbours_Å": {"In127": "C128 2.16, N120 2.17, In11 2.75", "C128": "H131 1.09, H130 1.09, H129 1.09, In127 2.16"}, "bader_charges_e": {"In127": 0.82, "C128": -0.36}, "gap_eV": {"r²SCAN+rVV10": 1.1, "HSE06-D3(BJ)": 1.6}, "band_edges_from_the_vacuum_eV": {"r²SCAN+rVV10": {"highest_filled": -5.03, "lowest_empty": -3.93}, "HSE06-D3(BJ)": {"highest_filled": -5.32, "lowest_empty": -3.72}}, "dipole_e_Å": 1.84, "positions_Å": "In11 7.05 8.85 17.37; N120 9.96 8.85 18.91; In127 8.05 8.85 19.94; C128 8.36 8.83 22.08; H129 8.33 7.80 22.43; H130 9.34 9.25 22.30; H131 7.59 9.40 22.60"}]}, "notes_on_the_results": {"doubts": ["With the molecule on it, the slab's own In11–N120 parted, so the adsorption energy includes that opening."]}, "run_times": ["relaxations with the learned potential PET-MAD and D3(BJ) (131 atoms): 213 s on 8 vCPUs (Intel Xeon).", "r²SCAN+rVV10 relaxation in our DFT code, with the learned potential PET-MAD choosing the steps, 5 runs (126 to 131 atoms): 109 to 1,407 s each on 16 vCPUs (AMD EPYC, Intel Xeon).", "r²SCAN+rVV10 single point in our DFT code, with a search for lower electronic states, 5 runs (126 to 131 atoms): 148 to 386 s each on 16 vCPUs (AMD EPYC, Intel Xeon).", "rev-vdW-DF2 single point in our DFT code, with a search for lower electronic states, 2 runs (126 to 131 atoms): 431 to 498 s each on 16 vCPUs (AMD EPYC 9755, Intel Xeon).", "RPBE single point in our DFT code, with a search for lower electronic states, 2 runs (126 to 131 atoms): 387 to 419 s each on 16 vCPUs (Intel Xeon).", "HSE06-D3(BJ) single point in our DFT code, with a search for lower electronic states, 2 runs (126 to 131 atoms): 34 to 40 s each on one H100.", "r²SCAN+rVV10 relaxation of a molecule in our DFT code, with the learned potential PET-MAD choosing the steps (5 atoms): 23 s on 8 vCPUs (AMD EPYC).", "r²SCAN+rVV10 single point of a molecule in our DFT code, with a search for lower electronic states (5 atoms): 34 s on 8 vCPUs (AMD EPYC).", "rev-vdW-DF2 single point of a molecule in our DFT code, with a search for lower electronic states (5 atoms): 37 s on 8 vCPUs (Intel Xeon).", "RPBE single point of a molecule in our DFT code, with a search for lower electronic states (5 atoms): 22 s on 8 vCPUs (Intel Xeon).", "HSE06-D3(BJ) single point of a molecule in our DFT code, with a search for lower electronic states (5 atoms): 44 s on 8 vCPUs (Intel Xeon).", "ωB97M-V single point of a molecule in our DFT code, with a search for lower electronic states (5 atoms): 108 s on 8 vCPUs (Intel Xeon)."]}